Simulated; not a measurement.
{"formula": "La3ONS2", "space_group": "C2/m", "property": "point defect", "of": {"defect": "La vacancy", "site": ["La", "4i", 0.2014, 0, 0.6706]}, "method": {"name": "r²SCAN supercell at one k-point, searched from several starting structures in PBEsol, corrected for its size, and set against HSE06's band edges", "program": "VASP 6.6.1, with our DFT code for the band edges and the permittivity, and pydefect 0.10.1 for the correction"}, "notes": ["At a charge of −1 or above, the vacancy's holes can bond the anions around it in many ways. So further starting structures brought those anions together, or moved one towards the empty site. The most promising new structures, if any, were also relaxed in r²SCAN, and count where it finds them clearly lower. A still lower one isn't ruled out. Much of the conduction-band bottom lies on La, whose 4f levels r²SCAN misplaces, so the defect's levels are less sure than usual.", "N₂ and O₂ are taken as no richer than at 1000 K and 1 bar, and all else is at 0 K.", "The remaining notes are on the crystal's structure and ground state.", "The gap in r²SCAN is typically 20 to 30% too narrow, by our tests."], "caution": "Some of these results are doubtful; see the notes after them.", "structure": {"cell": {"a": 15.88, "b": 4.091, "c": 10.07, "beta": 97.78}, "sites": [["La", "4i", 0.0447, 0, 0.2696], ["La", "4i", 0.2014, 0, 0.6706], ["La", "4i", 0.3854, 0, 0.0481], ["O", "4i", 0.4663, 0, 0.8565], ["N", "4i", 0.1013, 0, 0.8105], ["S", "4i", 0.2108, 0, 0.1552], ["S", "4i", 0.369, 0, 0.5235]], "relaxed_in": "r²SCAN", "starting_structure": "a calculated one, made by putting other elements into a structure from the Materials Project or the Crystallography Open Database and relaxing it with the learned potential PET-OMat"}, "values": {"host_band_gap_eV": 2.93, "stable_charges": null, "transition_levels": [{"charges": "+3/+2", "above_valence_band_eV": 0.58, "below_conduction_band_eV": 2.35}, {"charges": "+2/+1", "above_valence_band_eV": 0.89, "below_conduction_band_eV": 2.04}, {"charges": "+1/0", "above_valence_band_eV": 1.12, "below_conduction_band_eV": 1.8}, {"charges": "0/-1", "above_valence_band_eV": null, "below_conduction_band_eV": null}, {"charges": "-1/-3", "above_valence_band_eV": null, "below_conduction_band_eV": null}], "formation_energy_with_fermi_level_at_valence_band_top_eV": {"+3": 2.98, "+2": 3.56, "+1": 4.45, "0": 5.57, "-1": null, "-2": 8.49, "-3": 9.88}, "formation_energy_with_fermi_level_in_mid_gap_eV": null, "growth_for_these_energies": {"favours_the_defect": "most", "chemical_potentials_from_elements_at_0_K_eV": {"La": -2.46}, "in_equilibrium_with": ["N₂ gas at 1000 K and 1 bar", "solid La₄N₂S₃ from the Materials Project", "solid La₃NS₃ from the Materials Project"]}, "opposite_growth": {"chemical_potentials_from_elements_at_0_K_eV": {"La": -0.96}, "in_equilibrium_with": ["solid La₄N₂S₃ from the Materials Project", "solid LaS from the Materials Project", "solid La₃N₂S from OQMD"], "adds_to_formation_energy_eV": 1.5}, "unpaired_electrons": {"+3": 0, "+2": 1, "+1": 0, "0": 1, "-1": 0, "-3": 0}, "capture_of_a_carrier": {"charge_before": -2, "captures": "electron", "zero_phonon_line_eV": 1.54, "relaxation_energy_eV": 0.82, "mean_phonon_energy_meV": 38, "huang_rhys_factor": 21.6, "classical_barrier_to_nonradiative_capture_eV": 0.16, "emission_peak_if_radiative_eV": 0.72, "emission_width_at_300_K_eV": 0.52}}, "ground_state": {"method": "r²SCAN", "program": "our DFT code", "energy_above_hull_meV_per_atom": 4, "magnetic_order": "none"}, "notes_on_the_results": {"notes": ["Charges from +3 to −3 were calculated, in a supercell of 56 atoms whose images lie 10.0 Å apart. There, at one mean-value k-point, away from Γ, VASP relaxed 33 defect structures with PBEsol, and then, with r²SCAN, the best at each charge that the defect held. A relaxation stops, often at its first step in the second functional, once it is predicted to gain under 4 meV more in the first or 8 meV in the second, and that gain is counted. One that runs out of steps may have up to 50 meV left. The size correction (after Kumagai and Oba) uses a static permittivity of 15.0 to 19.7 by axis. Of three sites it is on the one that is lowest at a charge of −3, by 0.55 and 1.31 eV in PBEsol. Its other charges were started only there, and on another site its levels may differ.", "Aligned by the mean electrostatic potential, HSE06's valence-band top lies 0.47 eV below r²SCAN's, and its conduction-band bottom 0.16 eV above r²SCAN's, whose gap is 2.29 eV with the supercell's settings. Unless it is said below, a deep level stays put while those edges move, so its depth changes by that edge's shift.", "At a charge of −3, its nearest N (at first 2.26 Å away) moves about 0.5 Å outwards. At a charge of 0, with one unpaired electron and 83% of the atoms' spin on one N and one S, one S atom nearby moves 2.2 Å, and then has 1 N at 1.63 Å. At a charge of +1, one S atom nearby moves 2.5 Å, into the empty site, and then has 1 N at 1.62 Å and 1 S at 2.24 Å. At a charge of +2, with one unpaired electron and 82% of the atoms' spin on one N and one S, one S atom nearby moves 2.6 Å, into the empty site, and then has 1 N at 1.55 Å and 1 S at 2.17 Å. At a charge of +3, one S atom nearby moves 3.3 Å, into the empty site, and then has 1 N at 1.51 Å.", "These energies put the crystal 4 meV per atom above its competing phases of other formulas, which is within the functional's error, so it is taken as level with them, which narrows the chemical potentials' range or fixes them.", "At a charge of −2 the defect can capture an electron from the conduction-band bottom, which frees 1.54 eV. The atoms then move, by 2.3 amu^½ Å in mass-weighted distance, and give 0.82 eV to phonons, so the emission peaks at 0.72 eV. Of that relaxation, 0.22 eV is the correction for the cell's size, mostly for the ions' polarisation beyond it. The motion and its forces are only those within the cell. By the forces that set off that motion, the phonons' mean energy is 38 meV, and so the Huang–Rhys factor is 22. That makes the band 0.41 eV wide at half its height in the cold, and 0.52 eV at 300 K. The two states' parabolas cross 0.16 eV up, which is the classical barrier to capture without light. Any error in HSE06's gap passes into these energies. This capture is at the level (−2/−3), 1.39 eV above the valence-band top and 1.54 eV below the conduction-band bottom. That isn't among the levels above, since the state at a charge of −2 misses being stable by 0.05 eV where it comes nearest. In that state, with one unpaired electron and 76% of the atoms' spin on one N, its nearest N (at first 2.26 Å away) moves about 0.25 Å outwards. Stiff modes rule the phonons' mean energy, so the Huang–Rhys factor is a lower bound. In our tests in GaN, this method's emission peaks were 0.15 to 0.9 eV too low.", "The closed shell at a charge of −1 came out unstable beside a stable open one, from whose structure it wasn't started. So a lower form or spin of it may have been missed, and its energy and levels aren't settled. That charge may be the lowest in mid-gap, so the energy there isn't settled.", "These numbers aren't settled, and are only for information. The charges that came out stable are +3, +2, +1, 0 and −3. With the Fermi level at the valence-band top, the formation energy came out at 7.14 eV at a charge of −1. Counted from the valence-band top, the runs put the level (0/−3) at 1.44 eV. In mid-gap the formation energy came out at 5.49 eV.", "The size correction reaches 1.8 eV, so the energy at a charge of −3 is less sure. The charge +1 is stable by only 0.12 eV, which is within this method's error, so it may not be stable at all. Its structure at a charge of −1 isn't described here, and may differ by bonds that are broken or made. Only the nearest neighbours are listed, so longer bonds may be left out. HSE06 often makes so wide a gap too narrow, by a few tenths of an eV or, in the widest, by over 2 eV, so levels may lie further from one edge or both than is given, and one just inside the true gap may be missed. The edges' error also passes into the formation energies of charged states, and of those with a shallow or localised carrier."], "on_the_method": {"known_error": "This sort of defect wasn't checked systematically, but donors' levels deeper than 0.1 eV were 0.4 eV from measured ones on average, and anion vacancies' 0.6 eV; formation energies were 0.5 eV off for Schottky and Frenkel pairs, nearly all in halides, and a like calculation of neutral oxygen vacancies was 0.8 eV off."}}, "run_times": {"this_property": ["Our DFT code, r²SCAN single point (14 atoms, 36 k-points): 15 s on 4 vCPUs (Intel Xeon).", "Our DFT code, HSE06 single point with band energies (14 atoms, 36 k-points, bands at 3 k-points): 3.4 min on 16 vCPUs (Intel Xeon).", "Our DFT code, r²SCAN single point with band energies (14 atoms, 60 k-points, bands at 4 k-points): 25 s on 4 vCPUs (Intel Xeon).", "Our DFT code, r²SCAN DFPT Γ-point phonons, permittivity and Born charges with their ground state (14 atoms, 60 k-points, further k-points of its own for the field's response): 52 s on 16 vCPUs (AMD EPYC).", "pydefect, finite-size charge corrections, 40 runs: 2 to 3 s each on 4 vCPUs, summing to 92 s.", "Its runs, timed or not, include those on the perfect crystal, and any on an element, but not those behind its hull of competing phases."]}}